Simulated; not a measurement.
{"formula": "C5H4OS3", "space_group": "P2_1/c", "property": "electric field gradients and quadrupole couplings", "method": {"name": "r²SCAN+rVV10", "program": "dft", "known_error": "In our tests on 74 crystals, 83 quadrupole couplings of various elements lay typically 10% from the measured ones, and within 25% four times in five, though small ones can be far off."}, "notes": ["The gradients are for atoms at rest. Vzz is the tensor's principal value of largest size. A coupling is the size of eQVzz/h, for the isotope's tabulated quadrupole moment Q (Stone, IAEA, INDC(NDS)-0833, 2021). A site's number counts its element's sites in the structure's order.", "Our tests had no ²H. Where water or a CH₃, NH₃ or NH₄ group turns, a measured coupling is an average, and can be far smaller.", "The remaining notes are on the crystal's structure and ground state.", "In a crystal of molecules, the gap in r²SCAN+rVV10 was typically 35 to 45% narrower than by G₀W₀ in our tests."], "caution": "Some of these results are doubtful; see the notes after them.", "structure": {"cell": {"a": 3.943, "b": 10.972, "c": 14.595, "beta": 96.35}, "sites": [["C", "4e", 0.029, 0.1273, 0.4202], ["C", "4e", 0.0888, 0.6893, 0.9939], ["C", "4e", 0.1332, 0.2282, 0.3602], ["C", "4e", 0.1671, 0.1607, 0.9], ["C", "4e", 0.402, 0.1332, 0.7421], ["H", "4e", 0.0033, 0.1429, 0.5698], ["H", "4e", 0.1767, 0.5717, 0.1146], ["H", "4e", 0.2447, 0.0656, 0.4385], ["H", "4e", 0.365, 0.6964, 0.9979], ["O", "4e", 0.4731, 0.593, 0.8238], ["S", "4e", 0.0774, 0.1538, 0.0143], ["S", "4e", 0.2607, 0.2136, 0.2512], ["S", "4e", 0.3272, 0.0429, 0.8395]], "relaxed_in": "r²SCAN+rVV10", "starting_structure": "a measured one from the Crystallography Open Database"}, "values": {"sites": {"C1": {"Vzz_1e21_V_per_m2": 1.36, "asymmetry": 0.71}, "C2": {"Vzz_1e21_V_per_m2": 3.12, "asymmetry": 0.44}, "C3": {"Vzz_1e21_V_per_m2": 1.54, "asymmetry": 0.67}, "C4": {"Vzz_1e21_V_per_m2": 1.41, "asymmetry": 0.89}, "C5": {"Vzz_1e21_V_per_m2": -2.44, "asymmetry": 0.64}, "H1": {"Vzz_1e21_V_per_m2": 2.79, "asymmetry": 0.05, "isotope": "2H", "quadrupole_coupling_size_MHz": 0.193, "highest_NQR_line_MHz": 0.147}, "H2": {"Vzz_1e21_V_per_m2": 2.64, "asymmetry": 0.03, "isotope": "2H", "quadrupole_coupling_size_MHz": 0.182, "highest_NQR_line_MHz": 0.138}, "H3": {"Vzz_1e21_V_per_m2": 2.68, "asymmetry": 0.03, "isotope": "2H", "quadrupole_coupling_size_MHz": 0.185, "highest_NQR_line_MHz": 0.14}, "H4": {"Vzz_1e21_V_per_m2": 2.8, "asymmetry": 0.04, "isotope": "2H", "quadrupole_coupling_size_MHz": 0.194, "highest_NQR_line_MHz": 0.148}, "O": {"Vzz_1e21_V_per_m2": -11.9, "asymmetry": 0.31, "Vzz_axis": "at 90° to its shortest bond (to C)", "isotope": "17O", "quadrupole_coupling_size_MHz": 7.39, "highest_NQR_line_MHz": 2.18}, "S1": {"Vzz_1e21_V_per_m2": -25.0, "asymmetry": 0.76, "isotope": "33S", "quadrupole_coupling_size_MHz": 41.9, "highest_NQR_line_MHz": 22.9}, "S2": {"Vzz_1e21_V_per_m2": 17.2, "asymmetry": 0.94, "isotope": "33S", "quadrupole_coupling_size_MHz": 28.9, "highest_NQR_line_MHz": 16.4}, "S3": {"Vzz_1e21_V_per_m2": 18.0, "asymmetry": 0.93, "isotope": "33S", "quadrupole_coupling_size_MHz": 30.2, "highest_NQR_line_MHz": 17.2}}}, "ground_state": {"method": "r²SCAN+rVV10", "program": "dft", "energy_above_hull_meV_per_atom": 211, "magnetic_order": "none"}, "notes_on_the_results": {"notes": ["By Löwdin's projections, O's p orbital along the axis of Vzz holds 1.76 electrons, and the two across it 1.48 each on average. These counts move charge from anions to cations, so they compare only between sites with like neighbours, and to about 0.03 electron. In our tests such counts followed large changes of a gradient, but not always those of about 10%.", "Where the asymmetry is near 1, Vzz's sign and axis say little.", "The remaining notes are on the crystal's structure and ground state.", "Its volume ends 6% smaller than in the measured structure from which it began. The calculation leaves out thermal and zero-point expansion."]}, "run_times": {"this_property": ["r²SCAN+rVV10 single point with electric field gradients (52 atoms, 64 k-points): 23 s on 16 vCPUs (Intel Xeon).", "r²SCAN+rVV10 single point (52 atoms, 64 k-points): 36 s on 16 vCPUs (Intel Xeon).", "Together these used 16 vCPU-minutes."]}}